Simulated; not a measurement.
{"step": "CH3NH2* → CH3* + NH2*", "face": "Ti₅Si₃(0001)", "about": "Part of a network of reactions for the thermal atomic layer deposition of Ti5Si3 on itself. The slab was cut from the crystal at rev-vdW-DF2's lattice (a = 7.444, c = 5.105 Å), and is 7.7 Å thick, with its lowest 53% of atoms held and Si and Ti outermost. In rev-vdW-DF2 it had the lowest surface energy of 13 endings of 3 low-index faces that aren't polar, each in its smallest cell, at chemical potentials midway between those of the film's equilibria with its two neighbouring solids. It's a magnet in rev-vdW-DF2, with up to 0.3 μB on an atom, and the learned potentials that proposed its structures take no spin. In rev-vdW-DF2's tests of this slab with Cl, CO and an adatom, a finer k-mesh than the energies' moved an energy of adsorption by up to 0.005 eV (0.2%), and more held layers by 0.08 eV (3.8%), where the percentages are of those energies' mean size. The moments lie in the slab's held underside, and the calculated crystal has none. They vary by a few μB a cell with the method and the k-mesh, at little cost in energy. r²SCAN+rVV10 would make the clean slab a stronger magnet, and 10 meV an atom lower than without spin, but that state isn't used.", "method": "Plane-wave PAW DFT in our DFT code. rev-vdW-DF2 made the structures and vibrations, from starts that learned potentials proposed, and r²SCAN+rVV10, optB88-vdW and RPBE are single points on those structures. optB88-vdW is close kin to rev-vdW-DF2, so their agreement shows little, and RPBE has no dispersion, so it binds large fragments too weakly. A star marks what is adsorbed. Each fragment is alone in its cell on a clean face, where a film that grows is crowded and rough. Energies are electronic, with no zero-point energy unless they say so. The slab is Ti54Si36, with its lowest 48 atoms held, in a cell of 1.44 nm² by 25 Å, with a dipole correction. Its k-mesh is 2×2 shifted for structures and 3×3 shifted for energies, which are extrapolated from a Gaussian smearing of 0.2 eV. Each energy had a search for lower electronic states. rev-vdW-DF2's also tested for a magnet, and the other methods have spin only where it found one. Wavenumbers are with the slab held still, so by the reduced mass the stretch of a bond to one of its atoms is too low, by up to about half where that atom is much the lighter. Reactants and products are each at their lowest found, and apart, from runs that aren't among those timed here. Free molecules and solids were relaxed in rev-vdW-DF2 too, in cells and meshes of their own, and each method has one cutoff for them and the slab. Atoms count as bonded within 1.22 times the sum of their covalent radii plus 0.1 Å, and hollows of different stacking aren't told apart.", "search": "The learned potential PET-MAD began 18 scans and 40 guesses with the bonds half made, and refined the lowest, which it also tried at 24 other places. Another learned potential climbed from 32 copies of the lowest tops. DFT tried 2 of the lowest paths, and a lower one may exist. Moves between sites and conformers are taken to be faster than the step. One calculator jumped between all these structures, which is the likely cause of any warning on its trajectory's energy.", "known_errors": ["Against 15 barriers of small molecules on Ru, Rh, Ir and NiAl, derived from measurements (three are those of functionals that match molecular beams, one of them RPBE), the mean absolute error was 0.41 eV (46% of the mean size) in rev-vdW-DF2, 0.50 (55%) in r²SCAN+rVV10, 0.35 (39%) in optB88-vdW and 0.16 (18%) in RPBE. On average rev-vdW-DF2 put the 7 from the gas 0.56 eV (77%) too low, the 5 splittings on the surface 0.29 eV (31%) too low and the 3 recombinations 0.28 eV (22%) too high. In rev-vdW-DF2, 29 differences between them of over 0.2 eV (0.87 on average) were 58% off, and 86% had the right sign. So rev-vdW-DF2 missed our pass mark (0.2 eV and 25%, with differences under 50% off and 85% right in sign). RPBE met it. Trends between faces are barely tested. No measured case had a halogen, a precursor or a large ligand, or was on Mo or a silicide.", "A random 162 steps were searched again on PET-MAD alone, about three times as hard and from another seed. In rev-vdW-DF2 its top was over 0.1 eV lower (about 14% of a typical barrier) in 24, and that much higher in 11. Only 10 of the lower ones were converged saddles that lead to the products, and those were at most 0.5 eV lower.", "As a test of the program alone, VASP made r²SCAN+rVV10 single points on the same structures for 1099 steps of smaller fragments without spin. Its barriers differed from our DFT code's by a mean 0.004 eV (0.6% of their mean size), and by at most 0.03."], "outcome": "The top is a saddle that was converged on DFT's forces, with a negative curvature along its mode. DFT relaxations from its two sides gave the structures before and after it. Those could stop at 0.05 eV/Å, so either may be a shelf and no true minimum.", "top_above_the_reactants_eV": {"rev-vdW-DF2": 1.19, "r²SCAN+rVV10": 1.33, "optB88-vdW": 1.24, "RPBE": 1.6, "range": "0.41 eV, 31% of their mean size (0.14 eV without RPBE)"}, "top_above_the_free_molecule_eV": {"rev-vdW-DF2": -0.23, "r²SCAN+rVV10": -0.19, "optB88-vdW": -0.2, "RPBE": 0.75, "range": "0.98 eV, 286% of their mean size (0.04 eV without RPBE)", "signs": "differ, but only by RPBE's"}, "reaction_energy_eV": {"rev-vdW-DF2": -1.96, "r²SCAN+rVV10": -2.08, "optB88-vdW": -1.89, "RPBE": -1.41, "range": "0.67 eV, 37% of their mean size (0.19 eV without RPBE)", "signs": "agree"}, "rates": {"about": "By transition-state theory, at kT/h over the highest in free energy of the top and the two sides, with no tunnelling, diffusion or count of equivalent paths. Where two fragments meet, a constant is per site, and is to be multiplied by both coverages. The adsorbate's atoms vibrate harmonically on a rigid slab, with imaginary modes and those under 50 cm⁻¹ raised to that, which understates the entropy of what is loosely bound.", "°C": [200, 300, 400], "forward": {"rev-vdW-DF2_zero_point_change_to_the_top_eV": -0.18, "rev-vdW-DF2_prefactor_over_the_top_at_300_°C_per_s": "1.7e+12", "log10_rate_constant_per_s": {"rev-vdW-DF2": [1.4, 3.3, 4.7], "r²SCAN+rVV10": [-0.1, 2.1, 3.7], "optB88-vdW": [0.9, 2.9, 4.4], "RPBE": [-2.9, -0.2, 1.7], "range": [4.3, 3.5, 3.0], "range_without_RPBE": [1.5, 1.2, 1.0]}}, "backward": {"rev-vdW-DF2_zero_point_change_to_the_top_eV": 0.02, "rev-vdW-DF2_prefactor_over_the_top_at_300_°C_per_s": "2.4e+13", "log10_rate_constant_per_s": {"rev-vdW-DF2": [-20.5, -14.5, -10.4], "r²SCAN+rVV10": [-23.3, -16.8, -12.3], "optB88-vdW": [-20.2, -14.3, -10.2], "RPBE": [-18.9, -13.3, -9.3], "range": [4.4, 3.5, 3.0], "range_without_RPBE": [3.1, 2.5, 2.1]}}, "from_the_gas": {"about": "Of an ideal gas that is trapped at every collision, and then either leaves or takes this step, on 15 sites a nm².", "collisions_per_site_and_s_at_10_Pa": [14000.0, 13000.0, 12000.0], "log10_chance_per_collision": {"rev-vdW-DF2": [-1.0, -1.4, -1.6], "r²SCAN+rVV10": [-1.3, -1.7, -1.9], "optB88-vdW": [-1.2, -1.6, -1.8], "RPBE": [-11.3, -10.0, -9.0], "range": [10.3, 8.6, 7.4], "range_without_RPBE": [0.3, 0.3, 0.3]}}}, "in_rev-vdW-DF2": {"apart": {"CH3NH2*": "N to 1 Ti", "CH3*": "C to 3 Ti", "NH2*": "N to 3 Ti"}, "along_the_path": {"before": {"eV_against_the_top_on_the_structures_mesh": -0.76, "parting_C1–N5_Å": 1.5, "bonded": "C to 1 Ti; H to 1 Ti; N to 1 Ti"}, "top": {"eV_against_the_top_on_the_structures_mesh": 0.0, "parting_C1–N5_Å": 1.97, "bonded": "C to 1 Ti; H to 1 Ti; N to 3 Ti"}, "after": {"eV_against_the_top_on_the_structures_mesh": -1.5, "parting_C1–N5_Å": 2.9, "bonded": "C to 1 Ti; N to 3 Ti"}}, "at_the_top": {"bonds_to_the_slab_Å": {"C1–Ti(s)": [2.4], "H4–Ti(s)": [2.11], "N5–Ti(s)": [2.31, 2.35, 2.36]}, "own_bonds_Å": {"C1–H2": 1.09, "C1–H3": 1.09, "C1–H4": 1.12, "N5–H6": 1.04, "N5–H7": 1.04}, "bader_charge_e": -0.44, "bader_charges_e": {"C1": -0.12, "H2": 0.04, "H3": 0.04, "H4": 0.02, "N5": -1.1, "H6": 0.34, "H7": 0.34}, "work_function_eV": {"clean": 4.54, "with_it": 4.03}, "d_band_centre_of_the_bonded_atoms_when_clean_eV": 0.95, "moment_of_the_cell_μB": {"clean": 2.07, "with_it": 1.38}, "largest_move_of_a_slab_atom_Å": 0.16, "wavenumbers_cm-1": "583i 132 169 176 234 237 332 517 745 785 812 922 1181 1311 1387 1476 2683 3034 3118 3126 3164", "structure_Å": "C1 0.00 0.00 2.32; H2 -0.58 0.73 2.89; H3 0.34 -0.87 2.89; H4 0.88 0.51 1.85; N5 -1.47 -0.85 1.33; H6 -1.39 -1.74 1.87; H7 -2.19 -0.33 1.86; Ti(s) 0.13 0.07 -0.07; Ti(s) -1.43 -2.59 -0.25; Ti(s) -2.97 0.06 -0.25"}}, "notes": ["No barrier was sought between the gas and its adsorbed state."], "doubts": ["Some of these results are doubtful; see the notes after them."], "notes_on_the_results": {"doubts": ["CH3NH2* has no spin in r²SCAN+rVV10, which would make the slab a stronger magnet. Its energy includes rev-vdW-DF2's change with spin less the clean slab's, of -0.01 eV.", "CH3NH2* had the program's warning on its electronic state: unconfirmed state.", "CH3* has no spin in r²SCAN+rVV10, which would make the slab a stronger magnet. Its energy includes rev-vdW-DF2's change with spin less the clean slab's, of -0.03 eV.", "CH3* had the program's warning on its electronic state: unconfirmed state.", "NH2* has no spin in r²SCAN+rVV10, which would make the slab a stronger magnet. Its energy includes rev-vdW-DF2's change with spin less the clean slab's, of -0.04 eV.", "NH2* had the program's warning on its electronic state: unconfirmed state.", "The top has no spin in r²SCAN+rVV10, which would make the slab a stronger magnet. Its energy includes rev-vdW-DF2's change with spin less the clean slab's, of -0.03 eV.", "The top had the program's warning on its electronic state: unconfirmed state."]}, "run_times": ["a search for a fragment's poses with the learned potential PET-MAD (97 atoms): 211 s on 16 vCPUs (Intel Xeon).", "a search for a step's saddles with the learned potential PET-MAD (97 atoms): 2,247 s on 16 vCPUs (AMD EPYC).", "rev-vdW-DF2 search for a saddle and its ends in our DFT code, with the learned potential PET-MAD choosing the steps (97 atoms): 4,777 s on 16 vCPUs (Intel Xeon).", "rev-vdW-DF2 relaxation of a slab in our DFT code (90 atoms): 360 s on 16 vCPUs (AMD EPYC).", "rev-vdW-DF2 single point on a slab in our DFT code, with a search for lower electronic states, 5 runs (90 to 97 atoms): 38 to 9,352 s each on 16 vCPUs (AMD EPYC, Intel Xeon).", "r²SCAN+rVV10 single point on a slab in our DFT code, with a search for lower electronic states, 2 runs (90 to 97 atoms): 334 to 361 s each on 16 vCPUs (Intel Xeon).", "optB88-vdW single point on a slab in our DFT code, with a search for lower electronic states, 2 runs (90 to 97 atoms): 889 to 2,227 s each on 16 vCPUs (AMD EPYC, Intel Xeon).", "RPBE single point on a slab in our DFT code, with a search for lower electronic states, 2 runs (90 to 97 atoms): 1,175 to 1,339 s each on 16 vCPUs (AMD EPYC, Intel Xeon).", "searches for saddles and their ends with a learned potential, and not DFT (97 atoms): 30 s on one shared H100.", "rev-vdW-DF2 force constants of an adsorbate by finite differences in our DFT code, 2 runs (97 atoms): 1,037 to 1,359 s each on 16 vCPUs (AMD EPYC, Intel Xeon)."]}